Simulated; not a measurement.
{"film": "amorphous Ga–Zn oxide (Ga:Zn = 5:1)", "defect": "none", "method": "Plane-wave PAW DFT in VASP 6.6.1, with the potentials In_d, Ga_d_GW, Zn, O and H, at 450 eV, in a periodic amorphous cell of about 72 metal atoms, made self-consistent at the one k-point (¼, ¼, ¼). Each run begins with a rough one in PBEsol, which in a charged cell gives a BRMIX warning, as it starts from neutral atoms. Every run is a single point at a structure that r²SCAN relaxed in our DFT code, in a cell that a learned potential had quenched. r²SCAN and LAK are meta-GGAs, and HSE06 is a screened hybrid. A shift is a core electron's binding energy, as XPS sees it, less its element's mean in the perfect cell. An initial-state shift has no hole, and is that of the depth of r²SCAN's 1s level, for the metals too. A shift with the hole comes from the cost in total energy of taking an electron from one atom's O 1s, In 3d, Ga 2p or Zn 2p shell and out of the cell, while the valence electrons relax, without spin, and the atoms and the other core electrons are held. That cost less the 1s level's depth is set against its mean over eight O, or two atoms of that metal, drawn at random from the perfect cell, and the difference is added to the initial-state shift. So a cell's drawn atoms of one element have the same mean shift in every method, and the methods' agreement on the metals is partly by construction. The crystals were relaxed in r²SCAN in VASP, and then run likewise. In, Ga and Zn count as bonded to O within 2.65, 2.35 and 2.5 Å, and to H within 2.45, 2.2 and 2.25, and H to O within 1.3.", "film's_making": "The film is modelled by 8 cubic, periodic and stoichiometric cells of 174 atoms, with no surface and no hydrogen of their own. A learned potential cooled each from a melt, at 10 K/ps from 1,900 to 700 K, at no pressure. r²SCAN relaxed the cells to zero pressure, though a cube keeps a shear stress of about 1 GPa, and aged them: it put a vacancy (neutral, and +2) or a proton at each O, or a hydride beside each metal atom, relaxed, undid that and relaxed again, and kept any form that was over 0.04 eV lower with no O–O or metal–metal bond. A wider search can still find lower ones. A sputtered or ALD film isn't made so, and its structure may differ.", "known_errors": "An initial-state shift can have the wrong sign beside a defect: in our first 450 or so defects, r²SCAN's hole added 0.4 to 1.0 eV at a hydroxyl, and took 0.3 to 1.0 eV from a metal with trapped electrons, 0.2 ± 0.1 from a hydride's metal and 0.1 ± 0.2 from an O beside a vacancy. Beside a charged defect that was alone, with no free carriers, the shifts would be roughly 0.2 eV higher for each positive charge and lower for each negative one, which can be 100% of them, and that isn't added. The few drawn atoms leave the zero of the shifts with a hole unsure by about 0.04 eV, or 8% of a shift of 0.5 eV. In five defects' cells, a cutoff of 600 eV or four k-points moved r²SCAN's shifts by at most 0.01 eV, or 2% of their mean size. Between gases, such shifts were within about 5% of those of PySCF with all electrons, though each metal had only two or three gases. No larger cell was tried, and no second code has repeated a film.", "lab_check": "Against hydroxyls' measured O 1s shifts in eight crystalline hydroxides and oxyhydroxides, r²SCAN's were 14% (0.16 eV) off on average, mostly too small, which passes our bar of 25%. LAK's and HSE06's were 12% off. In amorphous InGaZnO₄, ZnGa₂O₄ and ZnAl₂O₄, seven separations of O 1s from a metal's line, less the same in that metal's own oxide, were 92% (0.23 eV) off in r²SCAN, which misses that bar, though the sources themselves scatter by 0.1 to 0.3 eV. The shifts of metal–metal bonds in GaSe and InSe had the right sign and were 33% too small, but are too few for a test. No shift at a vacancy or a hydride was checked.", "series": "XPS shifts: perfect cells of amorphous Ga–Zn oxide (Ga:Zn = 5:1)", "cell": {"name": "cell 3", "atoms": "Ga60 Zn12 O102", "side_Å": 12.83, "film's_density_g/cm³": 5.2}, "atoms": [{"line": "Ga 2p of atom 1", "neighbours": "O at 1.82, 1.85, 1.87 and 1.89 Å; nearest metal Ga at 2.90 Å", "initial-state_shift_in_r²SCAN_eV": 0.39, "shift_with_the_hole_eV": {"r²SCAN": 0.42, "LAK": 0.41, "HSE06": 0.43}}, {"line": "Ga 2p of atom 23", "neighbours": "O at 1.88, 1.91, 1.95, 1.96 and 1.98 Å; nearest metal Ga at 2.71 Å", "initial-state_shift_in_r²SCAN_eV": -0.15, "shift_with_the_hole_eV": {"r²SCAN": -0.19, "LAK": -0.18, "HSE06": -0.2}}, {"line": "Zn 2p of atom 62", "neighbours": "O at 1.98, 1.99, 1.99 and 2.03 Å; nearest metal Ga at 3.06 Å", "initial-state_shift_in_r²SCAN_eV": -0.01, "shift_with_the_hole_eV": {"r²SCAN": -0.03, "LAK": -0.06, "HSE06": -0.03}}, {"line": "Zn 2p of atom 64", "neighbours": "O at 1.93, 2.04, 2.07, 2.22, 2.40 and 2.41 Å; nearest metal Ga at 2.98 Å", "initial-state_shift_in_r²SCAN_eV": 0.08, "shift_with_the_hole_eV": {"r²SCAN": 0.1, "LAK": 0.12, "HSE06": 0.1}}, {"line": "O 1s of atom 84", "neighbours_(and_how_many_O_each_metal_has)": "Ga at 1.82 Å (4 O), Ga at 1.88 Å (4 O), Zn at 1.99 Å (4 O)", "initial-state_shift_in_r²SCAN_eV": 0.45, "shift_with_the_hole_eV": {"r²SCAN": 0.5, "LAK": 0.52, "HSE06": 0.5}}, {"line": "O 1s of atom 96", "neighbours_(and_how_many_O_each_metal_has)": "Ga at 1.83 Å (4 O), Zn at 1.91 Å (4 O), Ga at 1.91 Å (5 O)", "initial-state_shift_in_r²SCAN_eV": -0.27, "shift_with_the_hole_eV": {"r²SCAN": -0.3, "LAK": -0.3, "HSE06": -0.31}}, {"line": "O 1s of atom 111", "neighbours_(and_how_many_O_each_metal_has)": "Ga at 1.89 Å (4 O), Ga at 1.92 Å (4 O), Ga at 1.97 Å (6 O), Zn at 2.07 Å (6 O)", "initial-state_shift_in_r²SCAN_eV": 0.45, "shift_with_the_hole_eV": {"r²SCAN": 0.46, "LAK": 0.44, "HSE06": 0.47}}, {"line": "O 1s of atom 120", "neighbours_(and_how_many_O_each_metal_has)": "Ga at 1.82 Å (4 O), Ga at 1.83 Å (4 O), Zn at 2.02 Å (5 O)", "initial-state_shift_in_r²SCAN_eV": 0.31, "shift_with_the_hole_eV": {"r²SCAN": 0.36, "LAK": 0.38, "HSE06": 0.37}}, {"line": "O 1s of atom 122", "neighbours_(and_how_many_O_each_metal_has)": "Ga at 1.88 Å (5 O), Zn at 1.91 Å (4 O), Ga at 2.01 Å (5 O)", "initial-state_shift_in_r²SCAN_eV": -0.64, "shift_with_the_hole_eV": {"r²SCAN": -0.77, "LAK": -0.82, "HSE06": -0.79}}, {"line": "O 1s of atom 142", "neighbours_(and_how_many_O_each_metal_has)": "Ga at 1.83 Å (5 O), Ga at 1.84 Å (4 O), Zn at 2.11 Å (5 O)", "initial-state_shift_in_r²SCAN_eV": -0.1, "shift_with_the_hole_eV": {"r²SCAN": -0.08, "LAK": -0.07, "HSE06": -0.08}}, {"line": "O 1s of atom 151", "neighbours_(and_how_many_O_each_metal_has)": "Ga at 1.82 Å (4 O), Ga at 1.87 Å (4 O), Ga at 2.06 Å (5 O)", "initial-state_shift_in_r²SCAN_eV": 0.33, "shift_with_the_hole_eV": {"r²SCAN": 0.35, "LAK": 0.37, "HSE06": 0.37}}, {"line": "O 1s of atom 160", "neighbours_(and_how_many_O_each_metal_has)": "Ga at 1.79 Å (4 O), Zn at 1.94 Å (5 O), Ga at 1.97 Å (6 O)", "initial-state_shift_in_r²SCAN_eV": -0.32, "shift_with_the_hole_eV": {"r²SCAN": -0.3, "LAK": -0.31, "HSE06": -0.32}}], "initial-state_shifts_of_all_its_atoms_in_r²SCAN_eV": {"Ga": {"atoms": 60, "standard_deviation": 0.23, "least": -0.42, "most": 0.62, "mean_by_neighbours,_where_three_or_more_have_them": {"the 38 with 4 O": 0.06, "the 20 with 5 O": -0.11}}, "Zn": {"atoms": 12, "standard_deviation": 0.21, "least": -0.4, "most": 0.49, "mean_by_neighbours,_where_three_or_more_have_them": {"the 7 with 4 O": -0.02, "the 4 with 5 O": 0.01}}, "O": {"atoms": 102, "standard_deviation": 0.39, "least": -0.99, "most": 0.97, "mean_by_neighbours,_where_three_or_more_have_them": {"the 3 with Ga2": -0.47, "the 32 with Ga2Zn": -0.11, "the 5 with Ga2Zn2": -0.09, "the 50 with Ga3": 0.11, "the 8 with Ga3Zn": 0.19}}}, "mean_binding_energy_of_O_1s_less_a_metal_line's,_less_the_same_in_its_crystalline_oxide_eV": {"Ga 2p, against β-Ga₂O₃": {"r²SCAN": -0.09, "LAK": -0.09, "HSE06": -0.11}, "Zn 2p, against ZnO": {"r²SCAN": -0.05, "LAK": -0.05, "HSE06": -0.02}}, "mean_seconds_for_one_hole_on_16_vCPUs,_with_the_last_two_starting_from_r²SCAN's_orbitals": {"the start in PBEsol": 284, "r²SCAN": 376, "LAK": 386, "HSE06": 3161}, "run_times": ["r²SCAN ground state, with core levels and field gradients, in VASP (174 atoms): 633 s on 16 vCPUs (Intel Xeon).", "single points with a core hole in r²SCAN, then LAK, then HSE06, in VASP, 12 runs (174 atoms): 3,218 to 5,368 s each on 16 vCPUs (AMD EPYC, Intel Xeon).", "LAK ground state, with core levels and field gradients, in VASP (174 atoms): 812 s on 16 vCPUs (AMD EPYC).", "HSE06 ground state, with core levels and field gradients, in VASP (174 atoms): 4,225 s on 16 vCPUs (AMD EPYC)."]}